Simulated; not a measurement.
{"formula": "Ho2Cu2O5", "space_group": "Pna2_1", "property": "Bader charges", "method": {"name": "r²SCAN+U (U = 3 eV on Cu), with Bader's analysis of the density", "program": "our DFT code", "known_error": "In our tests on ten compounds of lanthanides with 4f in the core, our DFT code's charge on the lanthanide was 0.03 to 0.08 e higher than VASP's, and no other element's differed by more."}, "notes": ["Sites are numbered by element in the order of the structure's list, and are given only where an element's atoms differ by 0.05 e or more.", "A Bader charge is not an oxidation state: in a salt it's usually smaller, and in an alloy it also counts how the atoms share the space.", "Our own script averages the atoms' charges, and gives any maximum of the density on a bond between two like atoms of a non-metal or metalloid to those atoms.", "The remaining notes are on the crystal's structure and ground state.", "Ho is calculated as trivalent, with its 4f electrons held in the core, so their moment and levels are left out. Its PAW file is pslibrary's, regenerated with an added f projector that was set by agreement with VASP.", "In our tests on ten oxides and oxychlorides of divalent Cu, the gap in r²SCAN with a U missed measured ones by 0.4 eV on average, and was from 1.0 too narrow to 0.4 too wide.", "r²SCAN+U can choose the wrong magnetic order, or give one to a crystal that really has none."], "caution": "The crystal's structure or ground state is in some doubt; see the notes after the results.", "structure": {"cell": {"a": 10.77, "b": 3.469, "c": 12.42}, "sites": [["Ho", "4a", 0.043, 0.2201, 0], ["Ho", "4a", 0.2073, 0.2196, 0.3295], ["Cu", "4a", 0.0112, 0.3407, 0.7165], ["Cu", "4a", 0.2383, 0.1552, 0.6135], ["O", "4a", 0.0721, 0.278, 0.5666], ["O", "4a", 0.0755, 0.7256, 0.3556], ["O", "4a", 0.1248, 0.331, 0.1648], ["O", "4a", 0.1748, 0.7225, 0.9746], ["O", "4a", 0.1773, 0.2165, 0.7639]], "relaxed_in": "r²SCAN+U (U = 3 eV on Cu)", "starting_structure": "a measured one from the Crystallography Open Database"}, "values": {"mean_charges_e": {"Ho": 2.2, "Cu": 1.12, "O": -1.33}, "charges_of_unlike_sites_e": {"O1": -1.3, "O2": -1.38, "O3": -1.29, "O4": -1.38, "O5": -1.3}, "mean_basin_volumes_Å3": {"Ho": 13.1, "Cu": 11.2, "O": 13.5}}, "ground_state": {"method": "r²SCAN+U", "program": "our DFT code", "energy_above_hull_meV_per_atom": 20, "magnetic_order_without_4f_moments": "antiferromagnetic", "kind_of_order_is_decided_in_this_method": false}, "notes_on_the_results": {"notes": ["The remaining notes are on the crystal's structure and ground state.", "The magnetic order is undecided, since the lowest states are too close to rank with confidence.", "The gap depends on the order: in r²SCAN+U and on the same k-points, another state, with a net moment of 2.0 μB per formula unit, has a gap that is 0.15 eV narrower."]}, "run_times": {"this_property": ["Our DFT code, r²SCAN+U single point with Bader charges (36 atoms, 108 k-points, spin-polarised): 3.6 min on 16 vCPUs (AMD EPYC)."]}}